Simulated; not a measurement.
{"material": "amorphous Si₅₇Al₄₃ oxynitride with 40% N", "family": "silicate glasses and oxynitrides", "design": {"base": "Al", "second": "Si", "second_percent": 57, "third": null, "third_percent": 0, "fourth": null, "fourth_percent": 0, "nitrogen": 40}, "nominal_atomic_percent": {"Al": 17.29, "N": 23.92, "O": 35.88, "Si": 22.91}, "method": "One cell of this glass, which learned potentials quenched from the melt and DFT then relaxed. One cell's values scatter about the glass's. Springs kept the hot anions from pairing. So fast a quench leaves more disorder than a real glass has, and the composition may really crystallise or unmix. VASP then calculated the cells in r²SCAN+rVV10 at one k-point, without spin. A cell counts as relaxed if no force is over 0.15 eV/Å. A learned potential proposes how the ions follow a strain or a field, and directions in which it slides are pinned. That can leave one cell's modulus a fifth too high. The moduli are Voigt's averages, an upper bound. Neighbours are counted within 1.32 times the cation's usual distance to its three nearest anions, and their means are over the cations. The mean bond length averages each kind of bond's median. The formation energy is from the elements' crystals and molecules, whose runs had their own cutoff and k-meshes, with no correction. The electrons' responses are plain r²SCAN's. The spectrum is of independent electrons on a finer mesh, with the empty bands raised by HSE06's shift. Tauc's line is fitted where α is 30,000 to 200,000 per cm, and no gap is given where it ends well below the cells' lowest transitions. The index is at 633 nm, from ε∞ in a finite field, with that spectrum's dispersion.", "check_against_measurements": {"summary": "Against measurements on dense films and bulk glasses of oxides and oxynitrides, this method's mean error, and its root-mean-square error in a change, were: density 1% low and 5% (45 cases); Young's modulus 18% low and 21% (29 cases); index 1% high and 3% (34 cases); dielectric constant κ 3% low and 37% (76 cases); Tauc gap 13% low and 23% (31 cases, and 1 with no value). Over amorphous materials of all sorts, they were 1% high and 2% for 50 bond lengths, and 1% high and 13% for 53 coordination numbers. No formation energy or thermal conductivity was compared.", "properties": {"density": {"bar": "met", "least_change_taken_as_resolved": "12%"}, "Young's modulus": {"bar": "missed, with an error in a change of 21% (23% among films), against a bar of 11% and 64% for predicting no change", "least_change_taken_as_resolved": "26%"}, "refractive index": {"bar": "missed, with an error in a change of 4.1% among films, against a bar of 3.5% and 19% for predicting no change", "least_change_taken_as_resolved": "7%"}, "dielectric constant κ": {"bar": "missed, with an error in a change of 37% (45% among films), against a bar of 15% and 90% for predicting no change", "least_change_taken_as_resolved": "45%"}, "Tauc gap": {"bar": "missed, with an error in a change of 23%, against a bar of 9% and 39% for predicting no change", "least_change_taken_as_resolved": "26%"}, "mean bond length": {"bar": "missed, with an error in a change of 2.7% among films, against a bar of 2% and 22% for predicting no change", "least_change_taken_as_resolved": "4%"}, "mean coordination number": {"bar": "missed, with an error in a change of 13% (15% among films), against a bar of 10% and 69% for predicting no change", "least_change_taken_as_resolved": "17%"}}}, "atoms_in_the_cell": {"Al": 17, "N": 23, "O": 35, "Si": 22}, "density_g_per_cm3": 2.816, "youngs_modulus_gpa": 154.224, "mean_coordination": 4.026, "mean_bond_length_angstrom": 1.749, "formation_energy_ev_per_atom": -2.23, "static_dielectric_constant": 6.693, "refractive_index": 1.752, "tauc_gap_ev": 5.247, "bulk_modulus_gpa": 117.399, "shear_modulus_gpa": 60.194, "electronic_dielectric_constant": 3.008, "hse06_gap_between_levels_at_gamma_ev": 4.328, "failures": [], "structure_from_the_learned_potential": {"cubic_cell_side_angstrom": 10.493, "positions_angstrom": {"Al": [[7.715, 9.894, 5.567], [4.788, 9.418, 6.421], [2.252, 10.158, 10.402], [3.426, 6.927, 8.0], [4.236, 2.56, 4.074], [6.979, 3.021, 2.464], [0.949, 1.933, 8.975], [8.739, 9.299, 2.641], [6.777, 7.012, 1.069], [1.212, 2.522, 6.24], [3.655, 7.042, 4.946], [6.324, 1.714, 0.323], [3.533, 6.072, 1.613], [10.138, 5.048, 6.449], [4.837, 3.237, 8.97], [3.117, 2.622, 0.904], [0.465, 7.726, 4.18]], "N": [[7.438, 6.186, 9.945], [0.862, 1.714, 4.616], [6.224, 4.312, 8.825], [2.953, 2.533, 2.727], [6.41, 10.171, 6.829], [0.205, 8.512, 7.333], [8.058, 8.122, 5.826], [3.42, 4.106, 8.342], [2.061, 7.898, 5.026], [1.027, 3.729, 9.813], [7.125, 3.285, 0.711], [9.287, 6.239, 7.75], [1.121, 8.843, 9.994], [6.535, 8.75, 0.495], [5.159, 7.999, 5.386], [6.958, 0.544, 9.573], [10.21, 6.449, 10.427], [10.096, 9.416, 3.904], [9.549, 4.722, 1.483], [8.817, 8.673, 9.297], [2.107, 6.315, 9.093], [3.651, 3.023, 5.798], [1.321, 4.331, 6.454]], "O": [[3.59, 5.922, 6.42], [3.759, 0.264, 6.147], [9.037, 3.729, 5.965], [6.606, 6.423, 7.18], [5.252, 1.135, 4.25], [1.211, 10.281, 6.003], [0.203, 2.26, 2.044], [8.979, 4.035, 9.409], [10.158, 6.601, 5.409], [0.267, 6.845, 2.745], [5.039, 1.751, 7.929], [6.396, 1.289, 2.047], [4.645, 2.309, 0.009], [5.593, 3.688, 3.484], [2.122, 1.399, 10.422], [3.838, 9.601, 0.135], [0.604, 4.055, 3.552], [7.297, 9.944, 3.728], [9.059, 0.748, 5.673], [4.862, 6.857, 8.952], [7.605, 2.031, 7.416], [8.428, 7.459, 1.957], [4.794, 7.247, 1.238], [6.56, 5.898, 4.713], [3.101, 8.593, 7.38], [8.437, 3.079, 3.349], [4.099, 5.915, 3.442], [4.902, 9.618, 2.485], [8.688, 10.14, 1.123], [2.262, 1.755, 7.643], [10.364, 2.202, 7.422], [0.047, 0.412, 9.067], [6.459, 5.62, 2.118], [3.239, 4.55, 0.569], [2.163, 6.993, 1.185]], "Si": [[8.905, 6.924, 9.238], [2.401, 4.71, 9.528], [5.71, 5.348, 3.488], [5.904, 0.186, 3.166], [0.106, 0.224, 4.882], [1.702, 8.793, 6.427], [6.582, 0.877, 7.95], [1.366, 7.218, 10.301], [9.806, 3.528, 2.664], [3.714, 1.661, 6.857], [9.446, 7.505, 6.619], [6.166, 5.99, 8.635], [1.337, 2.564, 3.246], [9.695, 6.412, 1.692], [10.394, 9.322, 8.864], [6.607, 7.184, 5.76], [4.956, 8.877, 1.007], [10.17, 4.562, 10.37], [2.959, 4.393, 6.69], [7.774, 9.685, 10.328], [8.959, 2.27, 6.606], [7.462, 4.31, 9.97]]}}, "structure_relaxed_by_dft": {"cubic_cell_side_angstrom": 10.492, "positions_angstrom": {"Al": [[7.713, 9.893, 5.564], [4.783, 9.414, 6.422], [2.238, 10.175, 10.389], [3.429, 6.936, 8.007], [4.24, 2.554, 4.083], [6.982, 3.022, 2.467], [0.948, 1.944, 8.987], [8.736, 9.295, 2.64], [6.762, 7.012, 1.058], [1.201, 2.516, 6.248], [3.654, 7.035, 4.95], [6.333, 1.714, 0.327], [3.536, 6.065, 1.614], [10.141, 5.055, 6.445], [4.835, 3.236, 8.974], [3.133, 2.623, 0.912], [0.472, 7.726, 4.18]], "N": [[7.44, 6.186, 9.941], [0.853, 1.722, 4.617], [6.227, 4.308, 8.823], [2.957, 2.526, 2.735], [6.407, 10.168, 6.823], [0.214, 8.515, 7.344], [8.062, 8.121, 5.826], [3.419, 4.107, 8.342], [2.071, 7.914, 5.022], [1.025, 3.738, 9.811], [7.142, 3.279, 0.716], [9.305, 6.242, 7.751], [1.117, 8.84, 10.009], [6.523, 8.744, 0.466], [5.161, 7.994, 5.387], [6.962, 0.548, 9.568], [10.212, 6.449, 10.429], [10.105, 9.418, 3.893], [9.541, 4.723, 1.48], [8.815, 8.674, 9.292], [2.111, 6.322, 9.101], [3.654, 3.022, 5.804], [1.317, 4.326, 6.459]], "O": [[3.585, 5.925, 6.428], [3.753, 0.261, 6.154], [9.044, 3.733, 5.966], [6.621, 6.403, 7.166], [5.255, 1.129, 4.257], [1.203, 10.28, 6.0], [0.2, 2.259, 2.042], [8.976, 4.032, 9.408], [10.173, 6.608, 5.416], [0.246, 6.844, 2.751], [5.034, 1.748, 7.935], [6.397, 1.291, 2.053], [4.657, 2.316, 0.013], [5.591, 3.686, 3.482], [2.136, 1.417, 10.427], [3.822, 9.603, 0.124], [0.614, 4.064, 3.542], [7.297, 9.935, 3.727], [9.052, 0.749, 5.67], [4.874, 6.859, 8.939], [7.597, 2.03, 7.409], [8.413, 7.466, 1.947], [4.79, 7.243, 1.235], [6.57, 5.893, 4.705], [3.107, 8.6, 7.383], [8.438, 3.085, 3.361], [4.101, 5.91, 3.443], [4.905, 9.616, 2.474], [8.672, 10.141, 1.125], [2.255, 1.756, 7.648], [10.356, 2.19, 7.428], [0.066, 0.413, 9.09], [6.458, 5.618, 2.11], [3.245, 4.547, 0.572], [2.158, 6.981, 1.202]], "Si": [[8.907, 6.924, 9.238], [2.4, 4.713, 9.525], [5.713, 5.345, 3.484], [5.905, 0.181, 3.165], [0.106, 0.227, 4.873], [1.706, 8.797, 6.427], [6.578, 0.87, 7.944], [1.371, 7.22, 10.313], [9.805, 3.535, 2.661], [3.71, 1.66, 6.862], [9.449, 7.513, 6.627], [6.175, 5.985, 8.624], [1.341, 2.566, 3.247], [9.683, 6.414, 1.689], [10.397, 9.322, 8.874], [6.613, 7.182, 5.754], [4.95, 8.877, 0.989], [10.167, 4.563, 10.368], [2.956, 4.39, 6.692], [7.768, 9.684, 10.322], [8.953, 2.271, 6.604], [7.459, 4.306, 9.972]]}}, "run_times": ["melt and quench on the learned potential PET-MAD-S 1.6 (with VASP's single points, to correct its pressure), 6 runs (97 to 102 atoms): 4,135 to 6,468 s each on 4 vCPUs (AMD EPYC).", "r²SCAN+rVV10 relaxation in VASP, 6 runs (97 to 102 atoms): 165 to 300 s each on 16 vCPUs (AMD EPYC, Intel Xeon).", "r²SCAN response to a field in VASP, 4 runs (97 to 102 atoms): 830 to 1,346 s each on 16 vCPUs (AMD EPYC).", "r²SCAN response to a field in VASP (again, by damped steps, as the Born charges had missed their sum rule) (97 atoms): 821 s on 16 vCPUs (Intel Xeon).", "r²SCAN+rVV10 force constants in VASP, 4 runs (97 to 102 atoms): 336 to 690 s each on 16 vCPUs (AMD EPYC, Intel Xeon).", "r²SCAN+rVV10 elastic constants in VASP, 6 runs (97 to 102 atoms): 438 to 1,083 s each on 16 vCPUs (AMD EPYC, Intel Xeon).", "HSE06 levels in VASP, 4 runs (97 to 102 atoms): 86 to 300 s each on 16 vCPUs (AMD EPYC, Intel Xeon).", "r²SCAN optical spectrum in VASP, 4 runs (97 to 102 atoms): 388 to 552 s each on 16 vCPUs (AMD EPYC, Intel Xeon)."]}